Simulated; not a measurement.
{"material": "amorphous SiO₂/largely crystalline HfO₂ with an oxide layer of 75% Sn and 25% La", "family": "dipole layers between amorphous silica and largely crystalline hafnia", "design": {"dopant": "Sn", "codopant": "La", "share": 25}, "added_cations_1e14_per_cm2": {"La": 1.81, "Sn": 5.44}, "method": "Learned potentials made this structure. NEP89 quenched the two films, and PET-MAD relaxed them, and then, with every mass set to 25 u, melted the middle of the stack at 5000 K, held it at 3200 K for 4.5 ps, cooled it to 1400 K in 9 ps and then to 100 K, and relaxed it. r²SCAN at 500 eV (PAW, Γ point, dipole correction) then relaxed it for up to 12 steps, towards 0.12 eV/Å. Atoms tagged 0 stayed where the potentials put them, and those tagged 2 moved as one body. The undoped stacks' and crystalline oxides' values were calculated beforehand in the DFT code, with the same PAW files. A threshold shift is the vacuum step of a blank, which is the same stack with a layer of HfO₂, less this stack's.", "check_against_measurements": "This method missed its check: for six elements, differences between mean shifts were 0.32 V off, where 0.25 was allowed and predicting no change gives 0.44. That supports a large change's direction, and not its size. The other quantities are unchecked. No measured shift was compared for Sn.", "limits": "There is no silicon channel, gate metal or fixed charge, and the layer was put at the interface by hand. The potentials have no explicit long-range electrostatics. PET-MAD's energies favour large dipoles more than r²SCAN's do, so it probably exaggerates differences between layers. The slab's free faces can set its gap. The melt's height is fixed by an assumed volume for each oxide, which the added thickness mostly repeats.", "note": "This is one small glass. Its step scatters from glass to glass by 0.6 to 1.2 V, depending on the layer, so only the mean of many is a prediction. A state's shares are as the DFT code divides it among the atoms, and another division would give other shares.", "zero_of_the_shifts": "The blank only adds HfO₂ to HfO₂, which should shift nothing, yet its vacuum step lies 0.26 ± 0.05 V from that of the stack with no layer, for an unknown cause. So the zero of these shifts is unsure by about that much, and those from the blank were mostly more negative than the measured ones. This layer's mean shift is negative from the blank and positive from the stack with no layer, so the calculation doesn't show which way it moves a threshold.", "threshold_shift_of_all_cells_V": {"mean": -0.218, "standard_error": 0.074, "cells": 124, "mean_from_the_stack_with_no_layer": 0.048}, "r2SCAN": {"vacuum_step_hafnia_less_silica_eV": -1.423, "slab_gap_eV": 3.391, "highest_filled_state_shares": {"Si": 0.0, "O": 0.96, "Hf": 0.0, "Sn": 0.02, "La": 0.01}, "lowest_empty_state_shares": {"Si": 0.04, "O": 0.61, "Hf": 0.04, "Sn": 0.29, "La": 0.02}, "threshold_shift_V": -0.489, "largest_force_left_eV_per_angstrom": 0.482, "dopants": {"La": {"effective_coordination_number": 4.95, "oxygen_bond_angstrom": 2.434, "share_of_its_oxygens_on_Si": 0.25, "share_of_its_oxygens_on_Hf": 0.5}, "Sn": {"effective_coordination_number": 4.64, "oxygen_bond_angstrom": 2.017, "share_of_its_oxygens_on_Si": 0.46, "share_of_its_oxygens_on_Hf": 0.38}}, "Si_O_Si_bridges": 40, "oxygens_on_one_Si": 16, "O_O_bonds": 0}, "structure_from_the_learned_potentials": {"cell_angstrom": [10.5, 10.5, 29.0], "elements": "Si Si O O O O Si Si O Si Si Si O O Si O O O O O Si Si Si O Si Si O O Si Si O Si O O O O O Si Si O O O O O O O O O O O Si O Si O O O Si O O O Si O O O O O O O O Si Si O O O O O O O O Hf Hf O Hf Hf O O Hf O O Hf Hf O O O Hf O O O O O O O Hf O O Hf Hf Hf Hf O O Hf Hf O O O Hf Hf O O O O O O Hf O O Hf Hf O O O O Hf O O Hf O O O Hf O Hf O O O Sn O O Sn O Sn O La O Sn O La Sn O Sn O O O O O O", "tags": "01010001011101111101010101100000111011110001101110110101101000011001101012222211222222211221121212121111111222211221222111212212121221111122111111111111111111111111111", "positions_angstrom": [[0.085, 1.847, 6.126], [1.108, 8.238, 9.194], [5.733, 1.923, 8.789], [9.954, 5.539, 11.803], [9.48, 2.924, 5.495], [9.494, 8.159, 6.066], [8.336, 3.964, 6.122], [1.064, 0.0, 11.401], [6.788, 7.422, 5.836], [2.564, 2.735, 10.972], [6.084, 1.529, 10.366], [2.331, 7.212, 13.359], [6.843, 3.628, 5.547], [7.49, 4.964, 12.38], [4.376, 7.312, 11.182], [3.468, 2.906, 12.304], [5.308, 8.284, 12.053], [9.932, 0.255, 11.292], [8.656, 5.58, 6.018], [7.177, 0.37, 10.814], [0.212, 9.227, 6.417], [10.283, 4.091, 11.153], [4.4, 2.756, 8.394], [9.268, 3.05, 11.927], [8.275, 7.118, 6.498], [8.812, 7.669, 9.515], [1.447, 10.288, 12.957], [4.267, 8.167, 5.055], [3.259, 9.254, 5.805], [3.869, 7.798, 8.173], [1.657, 8.867, 5.694], [5.261, 3.991, 5.808], [3.808, 6.318, 16.452], [8.076, 7.035, 10.802], [5.722, 7.686, 18.302], [4.216, 2.88, 5.183], [2.856, 7.409, 11.828], [4.298, 7.757, 15.677], [8.502, 6.228, 12.156], [3.491, 3.153, 9.683], [1.594, 2.156, 5.577], [10.28, 0.24, 5.93], [2.362, 7.375, 8.601], [4.593, 7.804, 9.631], [1.434, 9.244, 10.427], [8.092, 7.309, 8.118], [8.656, 1.456, 9.26], [0.814, 7.665, 13.573], [6.66, 2.888, 11.068], [3.715, 9.208, 7.376], [7.135, 0.377, 17.002], [8.706, 9.276, 9.536], [5.203, 6.975, 5.734], [7.377, 2.641, 13.634], [8.313, 3.641, 7.702], [7.159, 9.911, 13.348], [8.693, 0.19, 10.254], [0.012, 2.103, 7.728], [10.383, 7.234, 9.556], [4.516, 6.73, 7.174], [3.172, 1.799, 5.854], [5.078, 5.465, 5.108], [3.427, 1.845, 7.465], [9.875, 3.868, 9.61], [1.366, 3.823, 11.226], [3.462, 0.288, 5.298], [4.916, 3.97, 7.42], [3.309, 8.009, 14.392], [4.807, 0.844, 11.084], [9.313, 2.744, 8.596], [7.691, 3.376, 12.226], [0.502, 9.185, 8.036], [8.363, 0.568, 18.134], [4.405, 4.223, 22.132], [1.928, 2.467, 23.89], [4.737, 5.972, 23.944], [9.987, 2.465, 23.945], [1.928, 5.97, 23.891], [4.648, 2.483, 16.613], [9.528, 5.833, 17.928], [3.294, 9.469, 22.417], [7.177, 9.471, 23.889], [5.882, 7.718, 23.519], [0.631, 4.215, 23.52], [4.405, 0.72, 22.133], [1.877, 7.72, 21.932], [0.63, 7.716, 23.518], [2.069, 3.251, 15.544], [3.103, 7.725, 18.54], [0.633, 0.716, 23.52], [8.545, 9.468, 22.417], [5.829, 2.371, 19.779], [5.817, 5.999, 20.17], [9.657, 0.717, 22.132], [7.794, 7.635, 15.293], [7.127, 7.716, 21.932], [0.35, 0.973, 18.129], [1.928, 9.468, 23.89], [4.161, 9.118, 16.544], [7.179, 5.971, 23.892], [5.884, 0.334, 17.998], [0.642, 9.271, 19.222], [6.933, 4.268, 19.794], [5.222, 4.481, 14.352], [2.915, 4.43, 18.19], [1.692, 7.697, 19.896], [1.565, 4.286, 19.787], [3.294, 5.972, 22.417], [5.88, 0.718, 23.52], [4.736, 9.469, 23.944], [7.175, 2.468, 23.889], [4.346, 9.388, 18.566], [10.055, 9.562, 17.535], [9.988, 5.966, 23.942], [1.877, 4.219, 21.934], [8.872, 7.839, 18.289], [8.544, 2.466, 22.418], [8.545, 5.967, 22.417], [4.734, 2.472, 23.945], [8.259, 9.482, 20.337], [3.011, 2.577, 20.148], [9.619, 8.487, 15.764], [9.655, 4.214, 22.133], [3.22, 0.742, 18.319], [3.294, 2.471, 22.417], [7.127, 0.718, 21.933], [0.516, 6.118, 19.601], [5.88, 4.22, 23.521], [9.61, 2.45, 18.741], [7.125, 4.22, 21.934], [8.313, 5.908, 20.09], [1.877, 0.721, 21.932], [9.656, 7.718, 22.13], [7.21, 7.721, 19.752], [9.832, 0.587, 14.629], [3.028, 5.897, 20.316], [6.956, 0.551, 19.902], [0.522, 2.453, 20.187], [4.406, 7.721, 22.13], [9.987, 9.466, 23.944], [1.71, 0.726, 19.711], [0.621, 6.124, 16.726], [4.409, 6.103, 18.719], [7.431, 9.619, 16.101], [2.497, 5.624, 13.798], [8.146, 5.98, 16.343], [4.273, 2.64, 18.51], [0.211, 4.028, 18.239], [1.86, 1.293, 10.816], [4.037, 4.662, 12.896], [4.433, 0.445, 14.09], [7.967, 0.866, 14.303], [5.729, 9.468, 20.102], [6.489, 4.013, 15.991], [1.189, 9.843, 16.246], [0.394, 9.38, 14.462], [8.209, 3.992, 18.176], [2.971, 1.101, 15.588], [5.32, 10.138, 12.608], [4.728, 5.736, 11.387], [2.178, 5.029, 16.226], [5.533, 4.435, 18.23], [2.965, 9.557, 20.3], [7.301, 1.668, 16.04], [5.808, 7.453, 15.209], [8.409, 7.126, 13.476], [8.288, 2.393, 20.291]]}, "structure_after_r2SCAN": {"cell_angstrom": [10.5, 10.5, 29.0], "elements": "Si Si O O O O Si Si O Si Si Si O O Si O O O O O Si Si Si O Si Si O O Si Si O Si O O O O O Si Si O O O O O O O O O O O Si O Si O O O Si O O O Si O O O O O O O O Si Si O O O O O O O O Hf Hf O Hf Hf O O Hf O O Hf Hf O O O Hf O O O O O O O Hf O O Hf Hf Hf Hf O O Hf Hf O O O Hf Hf O O O O O O Hf O O Hf Hf O O O O Hf O O Hf O O O Hf O Hf O O O Sn O O Sn O Sn O La O Sn O La Sn O Sn O O O O O O", "tags": "01010001011101111101010101100000111011110001101110110101101000011001101012222211222222211221121212121111111222211221222111212212121221111122111111111111111111111111111", "positions_angstrom": [[0.085, 1.847, 6.126], [1.128, 8.253, 9.19], [5.733, 1.923, 8.789], [10.021, 5.533, 11.743], [9.48, 2.924, 5.495], [9.494, 8.159, 6.066], [8.336, 3.964, 6.122], [1.188, 0.072, 11.293], [6.788, 7.422, 5.836], [2.614, 2.772, 10.948], [6.087, 1.554, 10.364], [2.486, 7.4, 13.365], [6.843, 3.628, 5.547], [7.555, 4.973, 12.379], [4.448, 7.272, 11.145], [3.505, 2.896, 12.306], [5.488, 8.151, 12.0], [10.052, 0.283, 11.204], [8.656, 5.58, 6.018], [7.245, 0.44, 10.897], [0.212, 9.227, 6.417], [10.326, 4.08, 11.114], [4.4, 2.756, 8.394], [9.281, 3.048, 11.845], [8.275, 7.118, 6.498], [8.813, 7.686, 9.51], [1.662, 10.48, 12.834], [4.267, 8.167, 5.055], [3.259, 9.254, 5.805], [3.869, 7.798, 8.173], [1.657, 8.867, 5.694], [5.261, 3.991, 5.808], [4.117, 6.499, 16.341], [8.088, 7.009, 10.777], [6.137, 7.851, 18.144], [4.216, 2.88, 5.183], [2.962, 7.495, 11.812], [4.592, 7.916, 15.556], [8.581, 6.215, 12.109], [3.551, 3.22, 9.688], [1.594, 2.156, 5.577], [10.28, 0.24, 5.93], [2.362, 7.375, 8.601], [4.628, 7.794, 9.606], [1.529, 9.268, 10.385], [8.092, 7.309, 8.118], [8.635, 1.469, 9.265], [1.001, 7.914, 13.59], [6.646, 2.927, 11.042], [3.715, 9.208, 7.376], [7.501, 0.585, 16.909], [8.656, 9.292, 9.563], [5.203, 6.975, 5.734], [7.414, 2.642, 13.578], [8.313, 3.641, 7.702], [7.601, 9.67, 13.185], [8.75, 0.21, 10.267], [0.012, 2.103, 7.728], [10.389, 7.28, 9.576], [4.516, 6.73, 7.174], [3.172, 1.799, 5.854], [5.078, 5.465, 5.108], [3.427, 1.845, 7.465], [9.945, 3.865, 9.566], [1.41, 3.834, 11.241], [3.462, 0.288, 5.298], [4.916, 3.97, 7.42], [3.574, 8.191, 14.296], [4.88, 0.746, 11.079], [9.313, 2.744, 8.596], [7.718, 3.381, 12.185], [0.502, 9.185, 8.036], [8.778, 0.606, 17.976], [4.845, 4.375, 21.985], [2.368, 2.619, 23.743], [5.177, 6.124, 23.797], [10.427, 2.617, 23.797], [2.368, 6.122, 23.744], [5.068, 2.555, 16.458], [9.903, 5.99, 17.76], [3.734, 9.621, 22.27], [7.617, 9.623, 23.741], [6.322, 7.87, 23.371], [1.071, 4.367, 23.372], [4.845, 0.872, 21.986], [2.317, 7.872, 21.784], [1.07, 7.868, 23.371], [2.599, 3.385, 15.327], [3.533, 7.88, 18.416], [1.073, 0.868, 23.373], [8.985, 9.62, 22.27], [6.251, 2.534, 19.64], [6.245, 6.143, 19.984], [10.097, 0.869, 21.985], [8.059, 7.83, 15.155], [7.567, 7.868, 21.784], [0.754, 1.12, 18.038], [2.368, 9.62, 23.743], [4.5, 9.299, 16.408], [7.619, 6.123, 23.744], [6.27, 0.528, 17.926], [1.102, 9.415, 19.086], [7.352, 4.414, 19.637], [5.31, 4.601, 14.321], [3.325, 4.554, 18.019], [2.118, 7.831, 19.756], [1.996, 4.444, 19.632], [3.734, 6.124, 22.27], [6.32, 0.87, 23.372], [5.176, 9.621, 23.797], [7.615, 2.62, 23.742], [4.766, 9.538, 18.444], [10.473, 9.745, 17.453], [10.428, 6.118, 23.795], [2.317, 4.371, 21.787], [9.274, 7.984, 18.191], [8.984, 2.618, 22.271], [8.984, 6.119, 22.27], [5.174, 2.624, 23.798], [8.704, 9.643, 20.199], [3.451, 2.727, 20.002], [9.814, 8.776, 15.706], [10.095, 4.366, 21.986], [3.624, 0.902, 18.167], [3.734, 2.623, 22.27], [7.567, 0.87, 21.786], [0.951, 6.27, 19.433], [6.319, 4.372, 23.373], [10.049, 2.626, 18.599], [7.564, 4.372, 21.787], [8.741, 6.055, 19.977], [2.317, 0.873, 21.785], [10.095, 7.87, 21.983], [7.634, 7.872, 19.606], [9.828, 0.766, 14.308], [3.465, 6.035, 20.161], [7.391, 0.69, 19.776], [0.954, 2.633, 20.044], [4.846, 7.873, 21.983], [10.427, 9.618, 23.796], [2.144, 0.886, 19.578], [0.962, 6.272, 16.548], [4.825, 6.249, 18.546], [7.512, 9.879, 15.868], [2.627, 5.804, 13.846], [8.45, 6.188, 16.236], [4.701, 2.777, 18.352], [0.645, 4.183, 18.078], [1.938, 1.349, 10.636], [4.05, 4.668, 12.92], [5.436, 0.642, 14.025], [7.885, 0.809, 14.233], [6.17, 9.598, 19.974], [6.865, 4.165, 15.756], [1.471, 10.139, 16.032], [0.527, 9.697, 14.328], [8.638, 4.173, 18.044], [3.529, 1.215, 15.353], [5.772, 10.004, 12.434], [4.688, 5.675, 11.345], [2.515, 5.161, 16.064], [5.937, 4.558, 18.055], [3.412, 9.722, 20.157], [7.744, 1.905, 16.021], [6.088, 7.587, 15.064], [8.631, 7.098, 13.43], [8.72, 2.533, 20.134]]}, "run_times": ["melt and quench of 2 cells with the learned potential PET-MAD, 64 runs (167 atoms): 2,199 to 6,487 s each on 4 vCPUs (AMD EPYC, Intel Xeon).", "r²SCAN relaxation, 127 runs (167 atoms): 126 to 1,233 s each on 16 vCPUs (AMD EPYC, Intel Xeon).", "HSE06 single point, 4 runs (167 atoms): 661 to 1,401 s each on 16 vCPUs (AMD EPYC, Intel Xeon)."]}